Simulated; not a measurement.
{"formula": "NaNb6O15F", "space_group": "Amm2", "property": "band gap under pressure", "method": {"name": "r²SCAN, from cells of slightly less and more volume with the shape and atoms relaxed, at 0 K", "program": "dft", "known_error": "In our tests of r²SCAN on nine mostly stiff crystals without moments, the gap's dE/d ln V was on average 1.0 eV from the measured one and its dE/dP 7 meV per GPa, though a soft crystal's error per GPa can be many times that."}, "notes": ["The remaining notes are on the crystal's structure and ground state.", "The gap in r²SCAN is typically 20 to 30% too narrow, by our tests."], "caution": "Some of these results are doubtful; see the notes after them.", "structure": {"cell": {"a": 3.891, "b": 10.347, "c": 14.726}, "sites": [["Na", "2a", 0, 0, 0], ["Nb", "2b", 0.5, 0, 0.1862], ["Nb", "2b", 0.5, 0, 0.4052], ["Nb", "4e", 0.5, 0.1794, 0.8471], ["Nb", "4e", 0.5, 0.1836, 0.593], ["O", "2a", 0, 0, 0.1822], ["O", "2b", 0.5, 0, 0.5417], ["O", "2b", 0.5, 0, 0.8917], ["O", "4d", 0, 0.1759, 0.5888], ["O", "4d", 0, 0.1767, 0.8647], ["O", "4e", 0.5, 0.1187, 0.2954], ["O", "4e", 0.5, 0.1325, 0.0906], ["O", "4e", 0.5, 0.1497, 0.7214], ["O", "4e", 0.5, 0.187, 0.4485], ["F", "2a", 0, 0, 0.4048]], "relaxed_in": "r²SCAN", "starting_structure": "a calculated one from the Materials Project"}, "values": {"gap_slope_with_pressure_meV_per_GPa": 10.1, "gap_slope_with_log_volume_eV": -1.62, "least_direct_gap_slope_with_log_volume_eV": -2.25, "hydrostatic_bulk_modulus_GPa": 159}, "ground_state": {"method": "r²SCAN", "program": "dft", "energy_above_hull_meV_per_atom": 54, "band_gap_eV": 2.08, "magnetic_order": "none"}, "notes_on_the_results": {"notes": ["With 2% less and more volume (steps of 0.02 in ln V), and the shape and atoms relaxed, the pressure changes by +3.28 and −3.10 GPa, which is a bulk modulus of 159 GPa. Each 1% of volume changes a by 0.23%, b by 0.33% and c by 0.44%.", "The r²SCAN gap changes by +32 meV when squeezed and by −32 meV when stretched, so dE/d ln V is −1.62 eV and dE/dP is 10.1 meV per GPa.", "The least direct gap changes by +46 meV when squeezed and by −44 meV when stretched, so its dE/d ln V is −2.25 eV and its dE/dP is 14.1 meV per GPa.", "A small strain leads to a lower energy, so the structure may be unstable, and these results are for it with its symmetry kept."]}, "run_times": {"this_property": ["r²SCAN relaxation in a fixed cell, 8 runs (23 atoms, 144 k-points): from 23 s (3 steps) to 52 s (9 steps) on 16 vCPUs (AMD EPYC), summing to 5.4 min.", "r²SCAN single point with band energies, 3 runs (23 atoms, 40 k-points, bands at 42 k-points): 12 s each on 16 vCPUs (AMD EPYC), summing to 36 s.", "Together these used 96 vCPU-minutes."]}}